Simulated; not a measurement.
{"formula": "La3MnFeS7", "space_group": "P6_3", "property": "surface energy and band edges", "of": {"face": "(1 0 -1 1)", "terminations": ["FeS, with 2 S (out of 3 S) at 0.35 Å, La (out of LaS) at 0.64 Å and Fe at 0.85 Å beneath it as cut", "S (out of LaS), with S (out of 3 S) at 0.29 Å and Mn at 0.77 Å beneath it as cut"]}, "method": {"name": "r²SCAN on a slab", "program": "dft"}, "notes": ["The cut isn't flat, but goes round some atoms.", "The slab's two sides differ, so its energy and stress are their means, and any pair of numbers is in the order of the terminations.", "The slab is bare and stoichiometric. A learned potential (PET-OMat) chose its cut.", "The remaining notes are on the crystal's structure and ground state.", "r²SCAN can choose the wrong magnetic order, or give one to a crystal that really has none."], "caution": "Some of these results are doubtful; see the notes after them.", "structure": {"cell": {"a": 10.28, "c": 6}, "sites": [["La", "6c", 0.1396, 0.3755, 0], ["Mn", "2a", 0, 0, 0.2261], ["Fe", "2b", "1/3", "2/3", 0.5844], ["S", "2b", "1/3", "2/3", 0.2129], ["S", "6c", 0.0871, 0.2335, 0.4689], ["S", "6c", 0.1012, 0.5828, 0.7249]], "relaxed_in": "r²SCAN", "starting_structure": "a calculated one from the Materials Project", "slab": {"atoms": 120, "thickness_A": 24.9, "surface_cell": {"a": 10.28, "b": 11.9, "gamma": 64.4}}}, "values": {"mean_surface_energy_J_per_m2": null, "ionisation_energy_eV": null, "electron_affinity_eV": null}, "ground_state": {"method": "r²SCAN", "program": "dft", "energy_above_hull_meV_per_atom": 0, "magnetic_order": "antiferromagnetic"}, "notes_on_the_results": {"notes": ["As cut, the slab has an electric field inside, from a polar cut or from charge that passes between its sides, and it wasn't relaxed. Another termination of this face needn't have one. Such a field tilts a slab's levels, and makes its energy depend on its thickness. So its figures are unreliable, and none is given as a value.", "The cut breaks 11.8 La–S (2.96 to 3.43 Å), 2.7 Mn–S (2.56 to 2.61 Å) and 1.8 Fe–S (2.23 Å) bonds per nm², besides 0.9 Mn–Mn (3.00 Å) contacts, for the two new faces together.", "The remaining notes are on the crystal's structure and ground state.", "Without a U, the gap in r²SCAN of a compound with moments on an open d shell can be several times too narrow."], "on_the_method": {"known_error": "None applies, since it gives no value."}}, "run_times": {"this_property": ["The learned potential PET-OMat, first guess at the structure, which DFT may not use (24 atoms): 11 s on 4 vCPUs (AMD EPYC).", "The learned potential PET-OMat, screening and relaxations of candidate slabs, 6 runs: from 67 s (at most 96 atoms, 1 face) to 5.6 min (at most 96 atoms, 12 faces) on 16 vCPUs, summing to 15 min.", "r²SCAN single point, 13 runs (spin-polarised): from 29 s (48 atoms, 4 k-points, cell with vacuum) to 10 min (120 atoms, 4 k-points, cell with vacuum) on 16 vCPUs, summing to 43 min.", "r²SCAN single point, 3 runs (24 atoms, spin-polarised): from 37 s (16 k-points) to 89 s (24 k-points) on 4 vCPUs (AMD EPYC), summing to 3.5 min.", "r²SCAN single point, 2 runs (120 atoms, 30 k-points, spin-polarised, cell with vacuum): 21 to 31 min each on 32 vCPUs.", "r²SCAN relaxation in a fixed cell, 4 runs (spin-polarised, cell with vacuum): from 75 s (48 atoms, 6 k-points, 6 steps) to 4.7 min (72 atoms, 12 k-points, 6 steps) on 16 vCPUs (AMD EPYC), summing to 10 min.", "r²SCAN single point with band energies, 2 runs (72 atoms, bands at 17 k-points, spin-polarised, cell with vacuum): 4.0 min (8 k-points) and 5.0 min (15 k-points) on 16 vCPUs (AMD EPYC).", "r²SCAN single point with band energies (24 atoms, 16 k-points, bands at 1 k-point, spin-polarised): 43 s on 4 vCPUs (AMD EPYC).", "HSE06 single point with band energies (24 atoms, 16 k-points, bands at 4 k-points, spin-polarised): 2.5 min on 16 vCPUs (AMD EPYC).", "HSE06 single point, 3 runs (48 atoms, spin-polarised, cell with vacuum): from 2.4 min (4 k-points) to 4.9 min (6 k-points) on 16 vCPUs (AMD EPYC), summing to 12 min.", "r²SCAN relaxation in a fixed cell, 2 runs (spin-polarised, cell with vacuum): 1.9 min (48 atoms, 3 k-points, 8 steps) and 3.6 min (72 atoms, 8 k-points, 5 steps) on 16 vCPUs (AMD EPYC).", "r²SCAN single point, 8 runs (spin-polarised): from 23 s (24 atoms, 28 k-points) to 5.1 min (120 atoms, 4 k-points, cell with vacuum) on 16 vCPUs (AMD EPYC), summing to 19 min.", "r²SCAN single point, 2 runs (120 atoms, 25 k-points, spin-polarised, cell with vacuum): 20 to 31 min each on 32 vCPUs (Intel Xeon).", "r²SCAN single point with band energies (72 atoms, 10 k-points, bands at 17 k-points, spin-polarised, cell with vacuum): 5.7 min on 16 vCPUs (AMD EPYC).", "Together these used 88 vCPU-hours.", "These runs were for 8 cuts of its faces together."]}}